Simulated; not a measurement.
{"formula": "Ta2BS", "space_group": "P6_3/mmc", "property": "Bader charges", "method": {"name": "r²SCAN, with Bader's analysis of the density", "program": "our DFT code", "known_error": "In our tests on over 100 crystals, our DFT code's and VASP's mean charges of an element differed by 0.01 e in the median, and by about 0.3 e at most, in perchlorates, where our DFT code's match a calculation with all the electrons."}, "notes": ["A Bader charge is not an oxidation state: in a salt it's usually smaller, and in an alloy it also counts how the atoms share the space.", "Our own script averages the atoms' charges, and gives any maximum of the density on a bond between two like atoms of a non-metal or metalloid to those atoms.", "Electrons between the atoms, as in an electride, count as an atom's unless the density has a maximum there.", "The values leave out spin–orbit coupling."], "structure": {"cell": {"a": 3.358, "c": 11.492}, "sites": [["Ta", "4f", "1/3", "2/3", 0.5986], ["B", "2a", 0, 0, 0], ["S", "2c", "1/3", "2/3", 0.25]], "relaxed_in": "r²SCAN", "starting_structure": "a calculated one from the Open Quantum Materials Database"}, "values": {"mean_charges_e": {"Ta": 1.54, "B": -1.78, "S": -1.29}, "mean_basin_volumes_Å3": {"Ta": 12.7, "B": 12.1, "S": 18.7}}, "ground_state": {"method": "r²SCAN", "program": "our DFT code", "energy_above_hull_meV_per_atom": 20, "magnetic_order": "none"}, "run_times": {"this_property": ["Our DFT code, r²SCAN single point with Bader charges (8 atoms, 1,125 k-points): 32 s on 4 vCPUs (AMD EPYC)."]}}